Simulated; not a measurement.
{"formula": "LaBi3Mn4O12", "space_group": "Pm", "property": "magnetic ground state among collinear orders", "method": {"name": "r²SCAN+U (U = 1.7 eV on Mn)", "program": "dft", "known_error": "On oxides and halides with a U in our tests, it told rightly whether a magnet has a net moment or is an antiferromagnet in 158 of 184, missed measured ordered moments by 0.3 μB on average, and gave an order to 10 of 11 that really have none. Its competing phases and elements may have used any of our builds. Put on one zero, their energies agreed within 0.13 meV per atom in nine of ten, but about one magnetic run in fifty ended in another state."}, "notes": ["The moments are spins alone, and a site's is that within a sphere whose radius is about 0.4 of its atom's shortest bond.", "A label such as Mn1 counts that element's sites, in the structure's order.", "The values with spin–orbit coupling rest on a further run, with no atom moved and the spins started along c. All the others leave it out.", "In our tests on oxides, the gap in r²SCAN with a U missed measured ones by 0.5 eV on average, and was about as often too wide as too narrow."], "caution": "Some of these results are doubtful; see the notes after them.", "structure": {"cell": {"a": 5.452, "b": 7.635, "c": 5.878, "beta": 90.28}, "sites": [["La", "1a", -0.0011, 0, -0.0049], ["Bi", "1a", 0.4787, 0, 0.4999], ["Bi", "1b", 0.4939, 0.5, 0.3665], ["Bi", "1b", 0.9777, 0.5, 0.8662], ["Mn", "2c", 0.4858, 0.252, 0.9324], ["Mn", "2c", 0.9862, 0.2506, 0.4349], ["O", "1a", 0.5635, 0, 0.9087], ["O", "1a", 0.8899, 0, 0.4121], ["O", "1b", 0.0803, 0.5, 0.46], ["O", "1b", 0.3894, 0.5, 0.9672], ["O", "2c", 0.1975, 0.2133, 0.751], ["O", "2c", 0.2724, 0.2048, 0.2533], ["O", "2c", 0.6976, 0.2928, 0.6153], ["O", "2c", 0.7745, 0.2936, 0.1138]], "relaxed_in": "r²SCAN+U (U = 1.7 eV on Mn)", "starting_structure": "a calculated one from the Alexandria database"}, "values": {"magnetic_order": "ferromagnetic", "kind_of_order_is_decided_in_this_method": true, "net_moment_μB_per_formula_unit": 16.0, "magnetisation_T": 0.76, "site_moments_μB": {"Mn1": 3.37, "Mn2": 3.39}, "with_spin_orbit": {"sizes_of_spin_moments_μB": {"Mn": 3.38}, "net_spin_moment_μB_per_formula_unit": 15.98}, "without_it_on_the_same_k_points": {"sizes_of_spin_moments_μB": {"Mn": 3.38}, "net_spin_moment_μB_per_formula_unit": 16.0}, "list_of_orders": [{"order": "parallel spins", "energy_meV_per_magnetic_atom": 0}, {"order": "spins opposed in none of the Mn1–Mn1 pairs at 3.79 Å, none of the Mn2–Mn2 pairs at 3.81 Å, all at 3.83 Å, none of the Mn1–Mn2 pairs at 3.99 Å and none at 4.01 Å", "energy_meV_per_magnetic_atom": 6.0}, {"order": "spins opposed in all of the Mn1–Mn1 pairs at 3.79 Å, all of the Mn2–Mn2 pairs at 3.81 Å, none at 3.83 Å, none of the Mn1–Mn2 pairs at 3.99 Å and none at 4.01 Å", "energy_meV_per_magnetic_atom": 7.5}, {"order": "spins opposed in all of the Mn1–Mn1 pairs at 3.79 Å, all of the Mn2–Mn2 pairs at 3.81 Å, all at 3.83 Å, all of the Mn1–Mn2 pairs at 3.99 Å and all at 4.01 Å", "energy_meV_per_magnetic_atom": 82}]}, "ground_state": {"method": "r²SCAN+U", "program": "dft", "energy_above_hull_meV_per_atom": 27}, "notes_on_the_results": {"notes": ["By their coarse meshes of k-points, the list's energies can be several meV off.", "The pairs that O bridges at over 140° are Mn–O–Mn at 3.79 to 4.03 Å (147 to 154°).", "This is the lowest state found from 32 collinear starts. The list's distances and energies, per Mn, are from rougher runs with fewer k-points, on the structure relaxed from parallel spins. With the two compared states relaxed and with the full k-points, the best other state of short period (spins opposed in all of the Mn1–Mn1 pairs at 3.79 Å, all of Mn2–Mn2 at 3.81 Å, all at 3.83 Å, none of Mn1–Mn2 at 3.99 Å and none at 4.01 Å) lies 11.2 meV per Mn higher. An order that turns over less often, as with two layers up and two down, or unevenly, as with one spin in four, lies closer to parallel spins, at +5.6 meV per Mn with the full k-points, but isn't counted as the best other state. At least one more order whose period is longer than the shortest in its direction lies closer too, and isn't counted either. The gap depends on the magnetic order: on the k-points of the final runs in r²SCAN+U, an order with opposed spins at +11.2 meV per Mn has a gap about 1.0 eV wider than the given order's. The list leaves out further states, from +12.3 up.", "The electrons with a U may settle in several states, and this is the lowest that a search found in this cell."]}}